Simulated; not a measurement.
{"formula": "CuTe", "space_group": "P-3m1", "property": "plasma frequency and Fermi velocity", "method": {"name": "r²SCAN+rVV10", "program": "The DFT code and BoltzTraP2 26.3.1", "known_error": "In our tests on 28 metals, its plasma frequencies missed the measured ones by 13% in the median and were mostly too high, most of all in the magnets Fe and FeSn, at 1.7 and 2.6 times the measured."}, "notes": ["BoltzTraP2 interpolated the bands from 261 irreducible k-points. The sums over the Fermi surface are at 300 K, without spin–orbit coupling. The plasma frequency is Drude's, unscreened. All electrons are taken to have one mean free path λ, which isn't calculated. Correlations that make electrons heavier are left out."], "values": {"plasma_frequency_eV": 4.68, "rms_fermi_velocity_1e5_m_per_s": 6.17, "resistivity_times_mean_free_path_1e-16_ohm_m2": 14.1, "lowest_plasma_frequency_eV": 2.6, "highest_plasma_frequency_eV": 5.43, "resistivity_times_mean_free_path_along_best_axis_1e-16_ohm_m2": 10.6, "resistivity_times_mean_free_path_along_worst_axis_1e-16_ohm_m2": 40.8}, "structure": {"cell": {"a": 3.88, "c": 7.199}, "sites": [["Cu", "2d", "1/3", "2/3", 0.0914], ["Te", "2d", "1/3", "2/3", 0.7326]], "relaxed_in": "r²SCAN+rVV10", "starting_structure": "a calculated one from the Alexandria database"}, "ground_state": {"method": "r²SCAN+rVV10", "program": "dft", "energy_above_hull_meV_per_atom": 8, "magnetic_order": "none"}, "notes_on_the_results": {"notes": ["The plasma frequency is 5.43 eV in the ab plane and 2.60 along c, with a root mean square of 4.68. On their own k-mesh, these sums have 0.52 states per eV and atom at the Fermi level.", "The resistivity times λ is 10.6 × 10⁻¹⁶ Ω m² in the ab plane and 40.8 along c, with a harmonic mean of 14.1.", "The remaining notes are on the crystal's structure and ground state.", "The crystal lies 8 meV per atom above another structure of this formula, a measured one (COD 1526237) in space group Pmmn."]}, "run_times": {"this_property": ["r²SCAN+rVV10 single point with band energies, 3 runs (4 atoms, 576 k-points): from 14 s (bands at 101 k-points) to 23 s (bands at 320 k-points) on 4 vCPUs (Intel Xeon), summing to 54 s.", "BoltzTraP2, band interpolation and Boltzmann transport, 2 runs (4 atoms, 5 bands): 6 s (101 irreducible k-points) and 9 s (261 irreducible k-points) on 4 vCPUs (Intel Xeon).", "Together these used 4.6 vCPU-minutes."]}}